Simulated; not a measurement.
{"formula": "RbBaCl3", "space_group": "R3c", "property": "spin–orbit splittings at the band edges", "method": {"name": "r²SCAN with spin–orbit coupling", "program": "dft", "known_error": "In our tests on 11 semiconductors with no atom heavier than tellurium, r²SCAN's split-off energies were typically 5% under the measured ones (in Carrier and Wei, arXiv:cond-mat/0403409), while its gaps are usually too narrow, and its spin splittings have had only one test against measurement (Sakano et al., arXiv:1205.3005)."}, "notes": ["The bands, and so the gap, were made self-consistent with spin–orbit coupling, with no atom moved.", "The remaining notes are on the crystal's structure and ground state.", "The gap of a halide in r²SCAN+rVV10 is typically 25 to 35% too narrow, by our tests."], "caution": "Some of these results are doubtful; see the notes after them.", "values": {"r²SCAN_gap_without_the_coupling_eV": 5.84, "r²SCAN_gap_with_the_coupling_eV": 5.81, "valence_top_at": "Γ", "conduction_bottom_at": "Γ", "valence_spin_splitting_meV": 0, "valence_spin_splitting_coefficient_α_eV_Å": "under 0.05", "conduction_spin_splitting_meV": 0, "conduction_spin_splitting_coefficient_α_eV_Å": "under 0.05"}, "structure": {"cell": {"a": 8.094, "c": 19.998}, "sites": [["Rb", "6a", 0, 0, 0], ["Ba", "6a", 0, 0, 0.2205], ["Cl", "18b", 0.0645, 0.3641, 0.287]], "relaxed_in": "r²SCAN+rVV10", "starting_structure": "a calculated one from the Alexandria database"}, "ground_state": {"method": "r²SCAN+rVV10", "program": "dft", "energy_above_hull_meV_per_atom": 88, "magnetic_order": "none"}, "notes_on_the_results": {"notes": ["Without the coupling, the valence edge at Γ has three levels within 43 meV. With it, the second pair of levels there lies 24 meV lower than the first, and the third 126 meV lower. The closest fit to one threefold level has a split-off energy of 109 meV. That doesn't count as a value, since without the coupling another level lies only 78 meV beyond them, and may be among those pairs.", "Without the coupling, the conduction edge isn't a threefold level that lies clear of the other bands, so it gets no split-off energy.", "Spins at the valence edge: the band's two branches lie within 1 meV of each other. Near Γ they have no splitting that is linear in k, or one with a coefficient under 0.05 eV Å. The fit gives about 0.009, which is too small to be resolved here.", "Spins at the conduction edge: the band's two branches lie within 1 meV of each other. Near Γ they have no splitting that is linear in k, or one with a coefficient under 0.05 eV Å. The fit gives about 0.013, which is too small to be resolved here."]}, "run_times": {"this_property": ["r²SCAN single point, 2 runs (10 atoms): 8 s (3×3×3 k-mesh) and 11 s (5×5×5 k-mesh) on 4 vCPUs (Intel Xeon).", "r²SCAN single point with band energies, 2 runs (10 atoms, 3×3×3 k-mesh): 14 s (bands at 11 k-points) and 21 s (bands at 35 k-points) on 4 vCPUs (Intel Xeon).", "r²SCAN+SOC single point with band energies (10 atoms, 3×3×3 k-mesh, with a search for the band edges over many further k-points): 27 s on 16 vCPUs (Intel Xeon).", "Together these used 11 vCPU-minutes."]}}